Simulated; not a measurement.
{"material": "amorphous Zr₇₀B₃₀", "nominal_atomic_percent": {"B": 30.0, "Zr": 70.0}, "how_its_cells_were_made": "The learned potential PET-MAD-S 1.6 cooled 6 melts of about 100 atoms (starting temperature 3700 to 3900 K) at 100 to 110 K/ps, with its pressure corrected to DFT's, to 45% of their starting temperature, and then to 300 K in a few ps. VASP, in r²SCAN at one k-point, without spin, then relaxed each glass's atoms and volume at 0 K. So fast a quench leaves more disorder than a real glass has, and the composition may really crystallise or unmix.", "cell": "Number 2 of 6. One cell's values scatter about the glass's.", "atoms_in_the_cell": {"B": 30, "Zr": 70}, "structure": {"method": "A learned potential's quench, relaxed in r²SCAN by VASP.", "cubic_cell_side_angstrom": 12.168, "positions_angstrom": {"B": [[1.1, 9.26, 1.0], [6.01, 8.1, 9.62], [7.2, 3.07, 1.1], [6.94, 11.61, 2.92], [4.18, 8.64, 1.89], [5.54, 6.52, 9.01], [10.78, 7.79, 6.47], [8.49, 4.04, 8.37], [1.21, 0.23, 2.53], [11.93, 8.12, 1.55], [1.27, 2.13, 11.76], [10.26, 8.5, 1.83], [5.77, 5.89, 1.79], [8.8, 2.61, 9.29], [4.57, 2.58, 3.35], [7.11, 11.16, 11.19], [1.02, 8.23, 9.61], [8.28, 5.81, 0.44], [3.02, 6.65, 4.87], [12.12, 4.27, 7.3], [2.73, 8.71, 0.89], [3.5, 3.71, 8.48], [8.73, 5.45, 4.28], [5.53, 7.61, 1.48], [10.36, 4.95, 4.18], [5.52, 11.56, 11.73], [2.69, 3.05, 11.4], [7.07, 4.87, 1.11], [3.81, 2.93, 10.06], [9.07, 9.26, 0.99]], "Zr": [[11.58, 0.63, 4.17], [3.28, 8.63, 6.06], [8.11, 9.02, 10.8], [3.01, 10.98, 1.7], [11.18, 9.45, 11.54], [2.01, 3.33, 6.61], [0.54, 4.35, 11.84], [3.46, 5.32, 10.33], [6.74, 1.39, 11.12], [10.79, 7.26, 3.78], [9.34, 9.46, 7.84], [2.82, 1.21, 4.27], [11.13, 9.9, 5.29], [3.49, 6.3, 1.11], [5.52, 1.05, 1.69], [7.14, 5.08, 6.33], [4.11, 5.79, 6.98], [1.29, 5.8, 8.68], [6.35, 1.01, 4.54], [11.74, 2.23, 1.76], [9.09, 2.9, 4.76], [10.95, 7.44, 9.18], [5.65, 10.71, 9.26], [7.19, 10.99, 6.36], [6.63, 9.97, 1.21], [10.62, 2.35, 7.53], [8.31, 3.96, 11.27], [5.0, 3.69, 0.22], [8.37, 7.78, 5.46], [7.45, 1.94, 7.37], [6.04, 8.35, 7.16], [1.73, 10.73, 4.58], [10.72, 1.95, 10.99], [9.28, 11.61, 0.23], [5.28, 10.16, 3.93], [0.56, 12.12, 0.02], [4.83, 3.15, 5.87], [5.13, 7.09, 3.97], [8.03, 6.48, 8.88], [2.58, 11.3, 8.7], [1.35, 2.48, 9.37], [8.62, 12.14, 9.4], [11.52, 11.51, 9.14], [8.79, 10.2, 3.43], [9.71, 0.03, 6.37], [10.25, 6.75, 0.07], [4.21, 11.5, 6.3], [6.54, 4.07, 3.29], [3.51, 8.09, 9.04], [0.8, 6.42, 5.81], [10.68, 4.54, 9.49], [4.32, 1.38, 8.22], [8.61, 1.38, 2.24], [4.65, 9.05, 11.62], [1.13, 7.22, 11.78], [12.1, 3.55, 4.67], [3.08, 4.55, 3.81], [0.45, 5.5, 2.27], [0.61, 9.21, 7.52], [5.95, 4.02, 9.15], [1.98, 9.95, 10.99], [0.91, 0.46, 6.75], [10.07, 5.4, 6.6], [1.9, 8.05, 3.1], [7.92, 7.18, 2.26], [2.54, 2.27, 1.6], [9.51, 4.39, 2.0], [11.67, 10.47, 2.32], [3.58, 0.71, 11.24], [6.21, 6.45, 11.47]]}}, "density": {"method": "The volume that VASP's r²SCAN gave after the learned potential's quench.", "known_error": "Against 31 measured amorphous metals it was 3% high on average, and its root-mean-square error in a change was 9%.", "g_per_cm3": 6.18}, "resistivity": {"method": "Calculated by the Kubo–Greenwood formula, in r²SCAN without spin, by our plane-wave PAW DFT code, at 500 eV on a shifted 3×3×3 mesh. The formula's delta function is broadened to a half-width of 0.1 eV at 1/e of its height. The conductivity is averaged over the axes. The structure is VASP's relaxed one, with no thermal motion, so the temperature enters only by the Fermi function. Spin–orbit coupling, localisation beyond the cell, and a real sample's impurities, voids and surfaces are left out.", "known_error": "It narrowly missed our bar on 93 measured amorphous metals with under 40% of Mn, Fe and Co. It was about 10% low on average, and the root-mean-square error of the logarithm was 26% (32% among films), against 53% for one constant. By a split made afterwards, the 71 that are based on transition metals give 21% against 28%, with 83% of clearly different pairs in the right order, where our bar is 85%. All ten that measure over 300 µΩ cm came out at 0.4 to 0.7 of that. Only one of the 93 held nitrogen, and none was a boride or phosphide of an early transition metal.", "at_300_k_microohm_cm": 191.0, "at_other_broadenings_microohm_cm": {"0.05 eV": 195.0, "0.2 eV": 184.0, "0.4 eV": 175.0}, "notes_on_the_results": {"cautions": ["Among the checked alloys that were calculated at 100 to 200 µΩ cm, one constant did as well as this method (22%), so a small difference from another such alloy may not be real."]}}, "density_of_states": {"method": "Our sums over the same levels, in r²SCAN without spin, by our plane-wave PAW DFT code, each broadened by exp(−x²/s²) with s = 0.15 eV, and counting both spins.", "known_error": "It wasn't checked against measurements. A measured Sommerfeld coefficient is larger than the bare one, by the electrons' coupling to vibrations and spins.", "at_the_fermi_level_per_ev_and_atom": 0.75}, "run_times": ["r²SCAN ground state and Kubo–Greenwood sums in our DFT code (100 atoms): 216 s on 16 vCPUs (AMD EPYC)."]}